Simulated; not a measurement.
{"formula": "W3Mn3B4", "space_group": "Amm2", "property": "magnetic moments under pressure", "method": {"name": "r²SCAN, from cells of slightly less and more volume with the shape and atoms relaxed, at 0 K", "program": "dft", "known_error": "In our tests of r²SCAN on three strongly magnetic metals, the net moment's fall with pressure was within 12% of the measured one in two of them, but three times too small in YFe₂, and in 29 crystals whose d ln m/d ln V was 1 or more, another meta-GGA found no magnetic order in half, and typically differed by a factor of two in the rest."}, "notes": ["The values leave out spin–orbit coupling.", "The remaining notes are on the crystal's structure and ground state.", "r²SCAN can give a metal moments that are too large, or that the real one lacks, and can choose the wrong order."], "structure": {"cell": {"a": 3.145, "b": 8.101, "c": 8.057}, "sites": [["W", "2a", 0, 0, 0], ["W", "4d", 0, 0.1771, 0.3262], ["Mn", "2a", 0, 0, 0.6464], ["Mn", "4e", 0.5, 0.2464, 0.577], ["B", "2b", 0.5, 0, 0.212], ["B", "2b", 0.5, 0, 0.4459], ["B", "4e", 0.5, 0.111, 0.8179]], "relaxed_in": "r²SCAN", "starting_structure": "a calculated one, made by putting other elements into a structure from the Materials Project or the Crystallography Open Database and relaxing it with the learned potential PET-OMat"}, "values": {"log_moment_slope_with_log_volume": 1.98, "hydrostatic_bulk_modulus_GPa": 271}, "ground_state": {"method": "r²SCAN", "program": "dft", "energy_above_hull_meV_per_atom": 13, "magnetic_order": "antiferromagnetic"}, "notes_on_the_results": {"notes": ["With 2% less and more volume (steps of 0.02 in ln V), and the shape and atoms relaxed, in the same magnetic order, the pressure changes by +5.69 and −5.17 GPa, which is a bulk modulus of 271 GPa. Each 1% of volume changes a by 0.30%, b by 0.29% and c by 0.41%.", "The integral of the spin density's size, which is 0.84 μB per atom, changes by −3.96% when squeezed and by +3.96% when stretched, so d ln m/d ln V is 1.98."]}, "run_times": {"this_property": ["r²SCAN relaxation in a fixed cell, 6 runs (20 atoms, 450 k-points, spin-polarised): from 35 s (2 steps) to 64 s (4 steps) on 16 vCPUs (AMD EPYC), summing to 5.4 min."]}}